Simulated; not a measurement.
{"formula": "Ag2CdSiS4", "space_group": "Pmn2_1", "property": "point defect", "of": {"defect": "N on S's site", "site": ["S", "2a", 0, 0.3945, 0.8677]}, "method": {"name": "HSE06 supercell at one k-point, with the atoms held where r²SCAN left them after a search in PBEsol, and corrected for its size", "program": "VASP 6.6.1, with our DFT code for the band gap and the permittivities, and pydefect 0.10.1 for the correction", "known_error": "Only two deep acceptors' levels were checked, which were 0.06 and 0.13 eV deeper than measured."}, "notes": ["Only the nearest neighbours are listed, so longer bonds may be left out.", "The remaining notes are on the crystal's structure and ground state.", "r²SCAN puts Cu's and Ag's filled d levels too high, so such a compound's gap is typically 0.6 to 1.1 eV too narrow, and can close."], "values": {"host_band_gap_eV": 2.2, "stable_charges": [0, -1], "transition_levels": [{"charges": "0/-1", "above_valence_band_eV": 0.54, "below_conduction_band_eV": 1.66}]}, "structure": {"cell": {"a": 7.649, "b": 7.043, "c": 6.607}, "sites": [["Ag", "4b", 0.2397, 0.1732, 0], ["Cd", "2a", 0, 0.3631, 0.4813], ["Si", "2a", 0, 0.6766, 0.9833], ["S", "2a", 0, 0.3945, 0.8677], ["S", "2a", 0, 0.6814, 0.3056], ["S", "4b", 0.2263, 0.828, 0.8799]], "relaxed_in": "r²SCAN", "starting_structure": "a calculated one from the Materials Cloud three-dimensional crystals database, as copied in the data set Massive Atomic Diversity"}, "ground_state": {"method": "r²SCAN", "program": "our DFT code", "energy_above_hull_meV_per_atom": 0, "magnetic_order": "none"}, "notes_on_the_results": {"notes": ["Charges from +1 to −1 were calculated, in a supercell of 48 atoms whose images lie 9.7 Å apart. There, at one mean-value k-point, away from Γ, VASP relaxed ten defect structures with PBEsol, and then, with r²SCAN, the best at each charge that the defect held. A relaxation stops, often at its first step in the second functional, once it is predicted to gain under 4 meV more in the first or 8 meV in the second, and that gain is counted. One that runs out of steps may have up to 50 meV left. The size correction (after Kumagai and Oba) uses a static permittivity of 8.1 to 9.3 by axis. Of three sites it is on the one that is lowest at a charge of −1, by 0.02 and 0.13 eV in PBEsol. Its other charges were started only there, and on another site its levels may differ.", "VASP then ran HSE06 on four of the defect's structures and on the perfect cell, with the atoms held. Those are the states that were stable in r²SCAN or might become so, and the hybrid hasn't tested any other charge. The valence-band top is the perfect cell's highest level, moved by r²SCAN's step from its k-point to the true top, and the gap of 2.2 eV is HSE06's by our DFT code.", "As the Fermi level rises through the gap, the defect's charge goes from 0 to −1. (0/−1) lies 0.54 eV above the valence-band top and 1.66 eV below the conduction-band bottom. No positive state was found to be stable in the gap (though the crossing (+1/0) lies only 0.04 eV inside the valence band).", "Counting from the valence-band top, the study from r²SCAN's energies, in the same gap, has (0/−1) at 0.72 eV.", "At a charge of −1, it has 1 Si at 1.67 Å, 1 Cd at 2.17 Å and 2 Ag at 2.24 Å, where S had 1 Si at 2.13 Å, 2 Ag at 2.56 Å and 1 Cd at 2.56 Å. At a charge of 0, with one unpaired electron and 43% of the atoms' spin on one N, it has 1 Si at 1.72 Å, 2 Ag at 2.18 Å and 1 Cd at 2.26 Å, where S had 1 Si at 2.13 Å, 2 Ag at 2.56 Å and 1 Cd at 2.56 Å."]}, "run_times": {"this_property": ["Our DFT code, r²SCAN single point (16 atoms, 36 k-points): 16 s on 4 vCPUs (AMD EPYC).", "Our DFT code, HSE06 single point (16 atoms, 36 k-points): 73 s on 16 vCPUs (AMD EPYC).", "Our DFT code, r²SCAN single point with band energies (16 atoms, 54 k-points, bands at 4 k-points): 20 s on 4 vCPUs (AMD EPYC).", "Our DFT code, r²SCAN DFPT Γ-point phonons, permittivity and Born charges with their ground state (16 atoms, 48 k-points, further k-points of its own for the field's response): 98 s on 16 vCPUs (AMD EPYC).", "pydefect, finite-size charge corrections, 16 runs: 2 to 4 s each on 4 vCPUs, summing to 37 s.", "Its runs, timed or not, include those on the perfect crystal, and the semilocal search for the defect's structures."]}}